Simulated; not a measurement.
{"formula": "Sr2Si5N8", "space_group": "Pmn2_1", "property": "relaxed structure and ground state", "method": {"name": "AM05", "program": "VASP 6.6.1", "in_general": "The crystal is relaxed with density functional theory in VASP, a plane-wave PAW code, using AM05, a GGA functional, with spin. DFT starts from a learned potential's guess (PET-MAD or PET-OMat) where that lies near the starting structure, and from the starting structure too where the guess goes far. A few collinear magnetic orders are tried wherever a moment survives, and the relaxation keeps the starting symmetry unless such an order lowers it. All this is at 0 K, for perfectly ordered crystals, without zero-point energy, spin–orbit coupling, a Hubbard U or long-range dispersion forces. VASP gives the energies, forces and stresses, and our own optimiser moves the atoms and the cell, with the stress corrected for the finite cutoff.", "caveats": ["H₂ and N₂ may have been run in smaller boxes in this functional, which moves their energies by about 4 and 3 meV per atom."]}, "structure": {"cell": {"a": 5.709, "b": 6.845, "c": 9.344}, "sites": [["Sr", "2a", 0, 0.1162, 0], ["Sr", "2a", 0, 0.1262, 0.3695], ["Si", "2a", 0, 0.5801, 0.9081], ["Si", "2a", 0, 0.5983, 0.4668], ["Si", "2a", 0, 0.9452, 0.6916], ["Si", "4b", 0.248, 0.6679, 0.1861], ["N", "2a", 0, 0.4132, 0.5953], ["N", "2a", 0, 0.5734, 0.0975], ["N", "2a", 0, 0.8106, 0.8481], ["N", "2a", 0, 0.8267, 0.5299], ["N", "4b", 0.2494, 0.0858, 0.6975], ["N", "4b", 0.2497, 0.5563, 0.358]], "relaxed_in": "AM05", "starting_structure": "a calculated one from the Materials Project", "before_relaxation": {"space_group": "Pmn2_1", "cell": {"a": 5.708, "b": 6.839, "c": 9.331}, "sites": [["Sr", "2a", 0, 0.1175, 0], ["Sr", "2a", 0, 0.1288, 0.3683], ["Si", "2a", 0, 0.5801, 0.907], ["Si", "2a", 0, 0.5981, 0.4662], ["Si", "2a", 0, 0.9453, 0.6907], ["Si", "4b", 0.2483, 0.6672, 0.1852], ["N", "2a", 0, 0.4141, 0.5949], ["N", "2a", 0, 0.5747, 0.0964], ["N", "2a", 0, 0.8091, 0.8459], ["N", "2a", 0, 0.8251, 0.5301], ["N", "4b", 0.247, 0.0873, 0.6963], ["N", "4b", 0.2494, 0.5559, 0.3571]]}}, "values": {"volume_Å3_per_atom": 12.17, "density_g_per_cm3": 3.89, "formation_energy_eV_per_atom": -1.229, "band_gap_eV": 3.25, "least_direct_gap_eV": 3.28, "magnetic_order": "none"}, "notes_on_the_results": {"notes": ["Relaxed Sr₂Si₅N₈: space group Pmn2_1, 30 atoms in the primitive cell, 12.17 Å³ per atom, 3.89 g/cm³", "Neighbours: Sr1 has 10 N at 2.53 to 3.26 Å and 1 Si at 3.11 Å [1 more N at 3.83 Å]. Sr2 has 8 N (6 at 2.54 to 2.89 and 2 at 3.27 Å) and 4 Si (1 at 3.25, 2 at 3.34 and 1 at 3.36 Å) [2 more N at 3.39 Å]. Si1, Si2 and Si4 have 4 N at 1.67 to 1.78 Å [SiN₄ tetrahedron, angles 105 to 116°]. Si3 has 4 N (1 at 1.71, 2 at 1.72 and 1 at 1.73 Å) [SiN₄ tetrahedron, angles 106 to 120°]. N1 has 3 Si (1 at 1.75 and 2 at 1.76 Å) and 1 Sr at 2.88 Å. N2 has 3 Si (2 at 1.76 and 1 at 1.77 Å) and 1 Sr at 3.26 Å. N3 and N4 have 2 Si at 1.67 to 1.73 Å (139 to 142° apart) and 3 Sr (1 at 2.53 to 2.54 and 2 at 2.89 Å). N5 has 2 Si at 1.69 and 1.72 Å (124° apart) and 3 Sr (1 at 2.60, 1 at 2.71 and 1 at 3.17 Å). N6 has 3 Si (2 at 1.77 and 1 at 1.78 Å) and 2 Sr at 2.97 and 3.27 Å. The shortest Si–Si distance is 2.83 Å and Sr–Sr 3.45 Å.", "Formation energy: −1.229 eV per atom, from fcc Sr (space group Fm-3m), Si (space group Fd-3m) and N₂ molecules.", "Magnetism: no moments survive from a start with parallel spins.", "Band gap (AM05): 3.25 eV, indirect, from a point near k = (0, 0.2, 0) to Γ. At their nearest, the two edges' k-points lie 0.18 Å⁻¹ apart. The least direct gap is 3.28 eV, at Γ. Here k is in the reciprocal axes of the conventional cell."]}, "run_times": {"this_calculation": ["VASP, AM05 single point, 2 runs (30 atoms): 65 s (18 k-points, spin-polarised, light settings) and 2.8 min (72 k-points) on 32 vCPUs.", "The learned potential PET-OMat, finite-difference Hessian to precondition DFT's relaxation (30 atoms): 16 s on 4 vCPUs (AMD EPYC).", "VASP, AM05 relaxation (30 atoms, 18 k-points, 3 steps): 1.9 min on 32 vCPUs (Intel Xeon).", "VASP, AM05 single point with band energies (30 atoms, 36 k-points, bands at 88 k-points): 4.6 min on 32 vCPUs (AMD EPYC).", "Together these used 5.6 vCPU-hours."]}}